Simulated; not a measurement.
{"formula": "Bi2Te2O5(TeO3)2", "space_group": "P2_1/c", "property": "point defect", "of": {"defect": "Sn on Bi's site", "site": ["Bi", "4e", 0.143, 0.1183, 0.0778]}, "method": {"name": "r²SCAN supercell at one k-point, searched from several starting structures in PBEsol, relaxed in VASP, given its energies by single points in our DFT code, corrected for its size, and set against HSE06's band edges", "program": "VASP 6.6.1 for the supercells' structures, with our DFT code for their energies, our DFT code for the band edges and the permittivity, and pydefect 0.10.1 for the correction", "known_error": "Twenty donors' levels were 0.15 eV from measured ones on average, but the seven deeper than 0.1 eV were 0.4 off and the worst 1.4; formation energies were 0.5 eV off for Schottky and Frenkel pairs, nearly all in halides, and a like calculation of neutral oxygen vacancies was 0.8 eV off. All those tests but the oxygen vacancies' had VASP's energies for the supercells, and not our DFT code's. The cells weren't relaxed again in our DFT code, which would usually change the energies only slightly. A capture's relaxation and emission peak are more sensitive to that."}, "notes": ["Only the nearest neighbours are listed, so longer bonds may be left out. In such a compound of Bi, HSE06's gap may be too wide as well as too narrow, and the levels' depths err with it. The edges' error also passes into the formation energies of charged states, and of those with a shallow or localised carrier.", "The remaining notes are on the crystal's structure and ground state.", "Without spin–orbit coupling, the gap in r²SCAN of a compound of Pb, Bi or Po can be far wider than the real one, as it is in PbTe and Bi₂Te₃.", "With spin–orbit coupling a gap in r²SCAN is usually too narrow, so it needn't be nearer the real one than the gap without."], "caution": "The crystal's structure or ground state is in some doubt; see the notes after the results.", "values": {"host_band_gap_eV": 4.07, "stable_charges": [1, -1], "transition_levels": [{"charges": "+1/-1", "above_valence_band_eV": 2.23, "below_conduction_band_eV": 1.84}], "formation_energy_with_fermi_level_at_valence_band_top_eV": {"+1": -0.62, "0": 1.92, "-1": 3.83}, "formation_energy_with_fermi_level_in_mid_gap_eV": 1.41, "growth_for_these_energies": {"favours_the_defect": "most", "chemical_potentials_from_elements_at_0_K_eV": {"Sn": -2.43, "Bi": -1.12}, "in_equilibrium_with": ["elemental Te", "solid Bi₂O(TeO₃)₂ from the Materials Project", "solid SnTe₃O₈ from the Materials Project"]}, "capture_of_a_carrier": {"charge_before": 0, "captures": "electron", "zero_phonon_line_eV": 2.15, "relaxation_energy_eV": 1.25, "mean_phonon_energy_meV": 46, "huang_rhys_factor": null, "classical_barrier_to_nonradiative_capture_eV": 0.16, "emission_peak_if_radiative_eV": 0.9, "emission_width_at_300_K_eV": 0.67}}, "structure": {"cell": {"a": 7.019, "b": 8.015, "c": 19.64, "beta": 105.76}, "sites": [["Bi", "4e", 0.143, 0.1183, 0.0778], ["Bi", "4e", 0.347, 0.6106, 0.915], ["Te", "4e", 0.0351, 0.1643, 0.2542], ["Te", "4e", 0.1827, 0.6431, 0.0722], ["Te", "4e", 0.3395, 0.1197, 0.926], ["Te", "4e", 0.4874, 0.0846, 0.7424], ["O", "4e", 0.0571, 0.6762, 0.9702], ["O", "4e", 0.0637, 0.6466, 0.3444], ["O", "4e", 0.0991, 0.0717, 0.958], ["O", "4e", 0.2062, 0.5226, 0.7666], ["O", "4e", 0.2077, 0.154, 0.7493], ["O", "4e", 0.2439, 0.169, 0.3925], ["O", "4e", 0.321, 0.6544, 0.5836], ["O", "4e", 0.3673, 0.519, 0.0373], ["O", "4e", 0.3856, 0.6033, 0.1885], ["O", "4e", 0.4616, 0.1724, 0.0218], ["O", "4e", 0.4765, 0.224, 0.6649]], "relaxed_in": "r²SCAN", "starting_structure": "a measured one from the Crystallography Open Database"}, "ground_state": {"method": "r²SCAN", "program": "our DFT code", "energy_above_hull_meV_per_atom": 0, "magnetic_order": "none"}, "notes_on_the_results": {"notes": ["Charges from +1 to −1 were calculated, in a supercell of 136 atoms whose images lie 10.7 Å apart. There, at one mean-value k-point, away from Γ, VASP relaxed eight defect structures with PBEsol, and then, with r²SCAN, the best at each charge that the defect held. A relaxation stops, often at its first step in the second functional, once it is predicted to gain under 4 meV more in the first or 8 meV in the second, and that gain is counted. One that runs out of steps may have up to 50 meV left. The size correction (after Kumagai and Oba) uses a static permittivity of 25 to 30 by axis. Of two sites it is on the one that is lowest at a charge of −1, by 0.00 eV in PBEsol. Its other charges were started only there, and on another site its levels may differ.", "Aligned by the mean electrostatic potential, HSE06's valence-band top lies 0.50 eV below r²SCAN's, and its conduction-band bottom 0.27 eV above r²SCAN's, whose gap is 3.30 eV with the supercell's settings. These values leave out spin–orbit coupling, which narrows the ground state's gap by 0.27 eV. Unless it is said below, a deep level stays put while those edges move, so its depth changes by that edge's shift.", "The formation energies and levels are from single points in our DFT code with r²SCAN, at the same k-point, on the structures that VASP relaxed: the perfect cell's and the defect's at charges of +1, 0 and −1. The elements' energies are our DFT code's too, as the chemical potentials are. The structures, the spins, the orbitals that decide which states count and the relaxation that follows a capture are VASP's. So are r²SCAN's own gap and band edges above, and the energy by which the perfect crystal traps a carrier, which therefore compares only roughly with the energies here.", "The level (+1/−1) takes more than one electron at once (negative U), and there the charge 0 lies 0.31 eV higher.", "At a charge of −1, it has 4 O at 2.19 to 2.43 Å, where Bi had 5 O at 2.20 to 2.51 Å (of which 1 O is now 2.73 Å away). At a charge of +1, it has 7 O at 2.05 to 2.46 Å, where Bi had 5 O at 2.20 to 2.51 Å.", "At a charge of 0 the defect can capture an electron from the conduction-band bottom, which frees 2.15 eV. The atoms then move, by 7.0 amu^½ Å in mass-weighted distance, and give 1.25 eV to phonons, so the emission peaks at 0.90 eV. Of that relaxation, 0.21 eV is the correction for the cell's size, mostly for the ions' polarisation beyond it. The motion and its forces are only those within the cell. By the forces that set off that motion, the phonons' mean energy is 46 meV, and so the Huang–Rhys factor is 27. That makes the band 0.57 eV wide at half its height in the cold, and 0.67 eV at 300 K. The two states' parabolas cross 0.16 eV up, which is the classical barrier to capture without light. Any error in HSE06's gap passes into these energies. This capture is at the level (0/−1), 1.92 eV above the valence-band top and 2.15 eV below the conduction-band bottom. That isn't among the levels above, since the state at a charge of 0 misses being stable by 0.31 eV where it comes nearest. In that state, with one unpaired electron and 47% of the atoms' spin on one Sn, it has 5 O at 2.12 to 2.32 Å, where Bi had 5 O at 2.20 to 2.51 Å. Stiff modes rule the phonons' mean energy, and far softer ones the atoms' motion, so that Huang–Rhys factor can't be trusted. The electron is taken from its band's edge, though by this method it first traps itself in this crystal, by 0.90 eV, which would lower the zero-phonon line by as much. In our tests in GaN, this method's emission peaks were 0.15 to 0.9 eV too low.", "O₂ is taken as no richer than at 1000 K and 1 bar, and all else is at 0 K. With the Fermi level less than 0.62 eV above the valence-band top, or less than 0.23 eV below the conduction-band bottom, its energy is below zero, so it would form until it had pushed the Fermi level back.", "The remaining notes are on the crystal's structure and ground state.", "The ground state's band edges weren't searched for again with spin–orbit coupling, so its gap with that may be too wide."]}, "run_times": {"this_property": ["Our DFT code, r²SCAN single point (68 atoms, 12 k-points): 15 s on 16 vCPUs (AMD EPYC).", "Our DFT code, r²SCAN single point, 4 runs (136 atoms, 1 k-point): from 3.4 min to 5.8 min (spin-polarised) on 4 vCPUs (Intel Xeon), summing to 18 min.", "Our DFT code, HSE06 single point with band energies (68 atoms, 4 k-points, bands at 3 k-points): 6.6 min on 32 vCPUs (AMD EPYC).", "Our DFT code, r²SCAN single point with band energies (68 atoms, 24 k-points, bands at 4 k-points): 29 s on 16 vCPUs (AMD EPYC).", "Our DFT code, r²SCAN DFPT Γ-point phonons, permittivity and Born charges with their ground state (68 atoms, 12 k-points, further k-points of its own for the field's response): 11 min on 16 vCPUs (AMD EPYC).", "Our DFT code, r²SCAN DFPT Γ-point phonons with their ground state (68 atoms, 40 k-points): 42 min on 16 vCPUs (AMD EPYC).", "pydefect, finite-size charge corrections, 9 runs: 2 to 4 s each on 4 vCPUs (AMD EPYC), summing to 24 s.", "Its runs, timed or not, include those on the perfect crystal, and any on an element, but not those behind its hull of competing phases."]}}